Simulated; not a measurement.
{"formula": "CsPbCl3", "space_group": "Pm-3m", "property": "relaxed structure and ground state", "method": {"name": "PBEsol", "program": "VASP 6.6.1", "in_general": "The crystal is relaxed with density functional theory in VASP, a plane-wave PAW code, using PBEsol, a GGA functional, with spin. DFT starts from a learned potential's guess (PET-MAD or PET-OMat) where that lies near the starting structure, and from the starting structure too where the guess goes far. A few collinear magnetic orders are tried wherever a moment survives, and the relaxation keeps the starting symmetry unless such an order lowers it. All this is at 0 K, for perfectly ordered crystals, without zero-point energy, spin–orbit coupling, a Hubbard U or long-range dispersion forces. VASP gives the energies, forces and stresses, and our own optimiser moves the atoms and the cell, with the stress corrected for the finite cutoff.", "caveats": ["Spin–orbit coupling, which is left out, may narrow this gap. In our tests on 186 insulators with lead, pooled over methods from PBE and r²SCAN to hybrids and G₀W₀, it took 0.3 eV off the gap in the median, and up to 1.4."]}, "values": {"volume_Å3_per_atom": 35.51, "density_g_per_cm3": 4.18, "formation_energy_eV_per_atom": -1.542, "band_gap_eV": 1.84, "least_direct_gap_eV": 1.84, "magnetic_order": "none"}, "structure": {"cell": {"a": 5.62}, "sites": [["Cs", "1a", 0, 0, 0], ["Pb", "1b", 0.5, 0.5, 0.5], ["Cl", "3c", 0, 0.5, 0.5]], "relaxed_in": "PBEsol", "starting_structure": "a calculated one from the Materials Project", "before_relaxation": {"space_group": "Pm-3m", "cell": {"a": 5.68}, "sites": [["Cs", "1a", 0, 0, 0], ["Pb", "1b", 0.5, 0.5, 0.5], ["Cl", "3c", 0, 0.5, 0.5]]}}, "notes_on_the_results": {"notes": ["Relaxed CsPbCl₃: space group Pm-3m, 5 atoms in the primitive cell, 35.51 Å³ per atom, 4.18 g/cm³", "Neighbours: Cs has 12 Cl at 3.97 Å [CsCl₁₂ cuboctahedron]. Pb has 6 Cl at 2.81 Å [PbCl₆ octahedron]. Cl has 2 Pb at 2.81 Å (180° apart) and 4 Cs at 3.97 Å.", "Formation energy: −1.542 eV per atom, from bcc Cs (space group Im-3m), fcc Pb (space group Fm-3m) and Cl₂ molecules.", "Magnetism: no moments survive from a start with parallel spins.", "Band gap (PBEsol): 1.84 eV, direct, at R. Spin–orbit coupling, which is left out, may narrow this gap. In our tests on 186 insulators with lead, pooled over methods from PBE and r²SCAN to hybrids and G₀W₀, it took 0.3 eV off the gap in the median, and up to 1.4."]}, "run_times": {"this_calculation": ["VASP, PBEsol single point (5 atoms, 32 k-points, spin-polarised, light settings): 15 s on 16 vCPUs (AMD EPYC).", "The learned potential PET-OMat, finite-difference Hessian to precondition DFT's relaxation, 2 runs (5 atoms): 8 to 10 s each on 4 vCPUs (AMD EPYC).", "VASP, PBEsol relaxation, 2 runs (5 atoms, 3 steps): 35 s (32 k-points) and 44 s (108 k-points) on 16 vCPUs.", "VASP, PBEsol single point with band energies (5 atoms, 54 k-points, bands at 48 k-points): 28 s on 16 vCPUs (AMD EPYC).", "Together these used 34 vCPU-minutes."]}}